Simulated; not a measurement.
{"formula": "CuAu7Al2", "space_group": "I4/mmm", "property": "Mössbauer parameters", "of": {"nucleus": "197Au"}, "method": {"name": "r²SCAN", "program": "dft", "known_error": "Those of linear gold(I) were 11 to 38% too small, and those of square-planar gold(III) up to 1.9 mm/s off, most of all where the measured one is near zero."}, "notes": ["Spin–orbit coupling is left out, which can move the gradients at and beside Au. In our tests it moved some heavy elements' by next to nothing, and Bi's in Bi₂Se₃ by over half.", "The line was fitted to shifts from −1.47 to +2.45 mm/s, so one outside that range may be further off."], "caution": "Some of these results are doubtful; see the notes after them.", "structure": {"cell": {"a": 4.2, "c": 19.859}, "sites": [["Cu", "2a", 0, 0, 0], ["Au", "2b", 0, 0, 0.5], ["Au", "4d", 0, 0.5, 0.25], ["Au", "8g", 0, 0.5, 0.0958], ["Al", "4e", 0, 0, 0.3278]], "relaxed_in": "r²SCAN", "starting_structure": "a calculated one from the Alexandria database"}, "values": {"sites": {"Au1": {"isomer_shift_mm_per_s": null, "quadrupole_splitting_mm_per_s": -0.32, "Vzz_1e21_V_per_m2": -3.02, "asymmetry": 0, "Vzz_axis": "along c"}, "Au2": {"isomer_shift_mm_per_s": null, "quadrupole_splitting_mm_per_s": 0.03}, "Au3": {"isomer_shift_mm_per_s": null, "quadrupole_splitting_mm_per_s": -0.64, "Vzz_1e21_V_per_m2": -5.5, "asymmetry": 0.77, "Vzz_axis": "at right angles to c"}}}, "ground_state": {"method": "r²SCAN", "program": "dft", "energy_above_hull_meV_per_atom": 36, "magnetic_order": "none"}, "notes_on_the_results": {"notes": ["The parameters are for atoms at rest. Velocities are for the γ ray of 77.3 keV. The splitting has the sign of eQVzz, for the ground level's tabulated quadrupole moment Q of +547 mb (Stone, IAEA, INDC(NDS)-0833, 2021). A site's number counts its element's sites in the structure's order.", "At Au1 the isomer shift comes out as +0.28 mm/s.", "At Au1, a coarser mesh of k-points changes the quadrupole splitting by 0.03 mm/s.", "At Au2 the isomer shift comes out as +3.44 mm/s.", "At Au2, a coarser mesh of k-points changes the quadrupole splitting by 0.01 mm/s.", "So its gradient, in 10²¹ V/m², isn't given as a value: Vzz = +0.33 along c and η = 0.", "At Au3 the isomer shift comes out as +1.96 mm/s.", "By Löwdin's projections in the DFT code, Au1's d orbitals hold 9.74 electrons, and dxy + dx²−y² − (dxz + dyz)/2 − dz² is +0.03, with z along the axis of Vzz; Au2's d orbitals hold 9.64 electrons, and dxy + dx²−y² − (dxz + dyz)/2 − dz² is 0.00, with z along the axis of Vzz; Au3's d orbitals hold 9.71 electrons, and dxy + dx²−y² − (dxz + dyz)/2 − dz² is +0.06, with z along the axis of Vzz. These counts move charge from anions to cations, so they compare only between sites with like neighbours, and to about 0.03 electron. A positive imbalance makes Vzz more positive, but uneven p orbitals, which aren't counted, often outweigh it.", "The isomer shift is against a source in Pt, from the density at the nucleus by a straight line that is fitted to the measured shifts of 12 sites. It misses those by nearly a fifth of their range, so the shift isn't given as a value."]}, "run_times": {"this_property": ["r²SCAN single point with electric field gradients (10 atoms, 2,352 k-points): 1.8 min on 4 vCPUs (Intel Xeon).", "r²SCAN single point with electric field gradients on a coarser k-mesh as a check (10 atoms, 1,125 k-points): 82 s on 4 vCPUs (Intel Xeon).", "r²SCAN single point (10 atoms, 576 k-points): 26 s on 4 vCPUs (AMD EPYC).", "Together these used 14 vCPU-minutes."]}}